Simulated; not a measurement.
{"formula": "C16H20N10O4S2Zn", "space_group": "P-1", "property": "relaxed structure and formation energy", "method": {"name": "r²SCAN+rVV10", "program": "dft", "known_error": "On molecular and organic crystals with hydrogen in our tests, none with a Hubbard U, it put 14 formation energies 0.1 eV per atom below their measured enthalpies, and made volumes 5% too small, on average. Its competing phases and elements may have used any of our builds. Put on one zero, their energies agreed within 0.13 meV per atom in nine of ten, but about one magnetic run in fifty ended in another state."}, "notes": ["The hull is built from a list of measured and predicted phases of these elements, in the same method. Most of those were relaxed by a learned potential and then loosely by DFT, which in a few left the potential's cell as it was.", "The formation energy leaves out zero-point energy, which matters with so much hydrogen, and in our tests those of compounds rich in N–H bonds lay 0.06 to 0.19 eV per atom below their measured enthalpies.", "The cohesive energy is relative to free atoms, and not to free molecules.", "An organic compound can lie far above the hull and still keep, since its bonds change only over high barriers.", "The groups are judged by their atoms' distances, and leave out bonds to metals.", "A label such as C1 counts that element's sites, in the structure's order.", "The formation energy is relative to hcp Zn, graphite, O₂ molecules, N₂ molecules, H₂ molecules and orthorhombic S₈.", "Our list of phases has no other structure of this formula, so none was compared.", "In a crystal of molecules, the gap in r²SCAN+rVV10 was typically 35 to 45% narrower than by G₀W₀ in our tests."], "structure": {"cell": {"a": 6.502, "b": 9.122, "c": 10.105, "alpha": 67.22, "beta": 80.35, "gamma": 73.49}, "sites": [["Zn", "1a", 0, 0, 0], ["C", "2i", 0.0701, 0.2105, 0.3417], ["C", "2i", 0.1058, 0.7157, 0.2946], ["C", "2i", 0.1969, 0.6251, 0.4257], ["C", "2i", 0.2662, 0.2767, 0.9294], ["C", "2i", 0.3141, 0.8992, 0.2384], ["C", "2i", 0.3482, 0.6773, 0.4654], ["C", "2i", 0.4135, 0.8159, 0.3682], ["C", "2i", 0.4224, 0.1231, 0.603], ["O", "2i", 0.0742, 0.8464, 0.6738], ["O", "2i", 0.242, 0.8555, 0.8952], ["N", "2i", 0.1221, 0.3463, 0.2459], ["N", "2i", 0.1603, 0.853, 0.2027], ["N", "2i", 0.1813, 0.1325, 0.4629], ["N", "2i", 0.188, 0.1674, 0.951], ["N", "2i", 0.3316, 0.1967, 0.483], ["H", "2i", 0.0162, 0.3201, 0.7387], ["H", "2i", 0.0459, 0.4036, 0.1539], ["H", "2i", 0.1493, 0.5144, 0.4964], ["H", "2i", 0.1409, 0.0288, 0.5395], ["H", "2i", 0.1829, 0.8238, 0.8297], ["H", "2i", 0.2514, 0.3788, 0.2582], ["H", "2i", 0.3354, 0.7579, 0.958], ["H", "2i", 0.3596, 1.0079, 0.1605], ["H", "2i", 0.3801, 0.0148, 0.6862], ["H", "2i", 0.4153, 0.6129, 0.5695], ["S", "2i", 0.3725, 0.4286, 0.9009]], "relaxed_in": "r²SCAN+rVV10", "before_relaxation": {"source": "a measured one from the Crystallography Open Database", "space_group": "P-1", "cell": {"a": 6.661, "b": 9.251, "c": 10.328, "alpha": 65.77, "beta": 82.44, "gamma": 74.64}, "sites": [["Zn", "1a", 0, 0, 0], ["C", "2i", 0.0718, 0.2087, 0.3398], ["C", "2i", 0.1054, 0.7192, 0.2997], ["C", "2i", 0.196, 0.63, 0.4317], ["C", "2i", 0.2686, 0.2738, 0.9267], ["C", "2i", 0.3161, 0.8982, 0.2395], ["C", "2i", 0.3475, 0.68, 0.4697], ["C", "2i", 0.4145, 0.8158, 0.3704], ["C", "2i", 0.4212, 0.1238, 0.6012], ["O", "2i", 0.0688, 0.8483, 0.676], ["O", "2i", 0.2266, 0.8584, 0.9015], ["N", "2i", 0.1246, 0.3431, 0.2421], ["N", "2i", 0.162, 0.8537, 0.2041], ["N", "2i", 0.1818, 0.1319, 0.4617], ["N", "2i", 0.187, 0.169, 0.9472], ["N", "2i", 0.3313, 0.1973, 0.4816], ["H", "2i", 0.0009, 0.3163, 0.7239], ["H", "2i", 0.0586, 0.3963, 0.1614], ["H", "2i", 0.153, 0.5346, 0.4956], ["H", "2i", 0.1567, 0.0407, 0.5274], ["H", "2i", 0.172, 0.831, 0.855], ["H", "2i", 0.2252, 0.3782, 0.2586], ["H", "2i", 0.319, 0.776, 0.955], ["H", "2i", 0.3609, 0.991, 0.1719], ["H", "2i", 0.3813, 0.0302, 0.6715], ["H", "2i", 0.4054, 0.6234, 0.5614], ["S", "2i", 0.3802, 0.4225, 0.8998]]}}, "values": {"formation_energy_eV_per_atom": -0.224, "energy_above_hull_meV_per_atom": 201, "cohesive_energy_eV_per_atom": 4.7, "band_gap_eV": 2.88, "gap_is_direct": true, "least_direct_gap_eV": 2.88, "density_g_per_cm3": 1.71, "volume_Å3_per_atom": 9.97, "magnetic_order": "none", "covalent_groups_of_non_metals_per_formula_unit": {"C7H8N4O": 2, "CNS": 2, "H2O": 2}, "dimensions_of_bonding": 0, "is_polar": false, "nearest_neighbours_Å": {"O–H": 0.97, "N–H": 1.01, "C–H": 1.08, "C–N": 1.18, "C–O": 1.25, "C–C": 1.38, "C–S": 1.63, "Zn–N": 2.08}, "neighbours": {"Zn": "4 N (2 at 2.08 and 2 at 2.21 Å) and 2 O at 2.16 Å [ZnN₄O₂ octahedron]", "C1": "1 O at 1.25 Å and 2 N at 1.34 and 1.36 Å", "C2, C5 and C8": "1 H at 1.08 to 1.09 Å, 1 N at 1.29 to 1.34 Å and 1 C at 1.39 to 1.45 Å (N–C–C 120 to 123°)", "C3 and C6": "1 H at 1.08 Å and 2 C at 1.38 to 1.40 Å (C–C–C 118 to 120°)", "C4": "1 N at 1.18 Å and 1 S at 1.63 Å (N–C–S 179°)", "C7": "3 C (2 at 1.40 and 1 at 1.45 Å)", "O1": "1 C at 1.25 Å", "O2": "2 H at 0.97 and 0.98 Å (108° apart) and 1 Zn at 2.16 Å", "N1": "2 H at 1.01 Å (121° apart) and 1 C at 1.34 Å", "N2": "2 C at 1.34 Å (118° apart) and 1 Zn at 2.21 Å", "N3": "1 H at 1.03 Å, 1 N at 1.35 Å and 1 C at 1.36 Å (N–N–C 120°)", "N4": "1 C at 1.18 Å and 1 Zn at 2.08 Å (C–N–Zn 170°)", "N5": "1 C at 1.29 Å and 1 N at 1.35 Å (C–N–N 117°)", "H1, H3, H8, H9 and H10": "1 C at 1.08 to 1.09 Å", "H2": "1 N at 1.01 Å, facing 1 S at 2.74 Å (N–H···S 132°)", "H4": "1 N at 1.03 Å, facing 1 O at 1.81 Å (N–H···O 179°)", "H5": "1 O at 0.98 Å, facing 1 O at 1.75 Å (O–H···O 158°)", "H6": "1 N at 1.01 Å, facing 1 S at 3.25 Å (N–H···S 146°, beyond van der Waals contact)", "H7": "1 O at 0.97 Å, facing 1 S at 2.39 Å (O–H···S 164°)", "S": "1 C at 1.63 Å"}, "lowest_mixture_of_other_formulas": [{"formula": "NH4CH2O2N", "space_group": "Ibam", "share_of_atoms": 0.415, "formation_energy_eV_per_atom": -0.731, "structure_is_from": "the Materials Project"}, {"formula": "C3H6N6", "space_group": "P2_1/c", "share_of_atoms": 0.252, "formation_energy_eV_per_atom": -0.23}, {"formula": "C", "share_of_atoms": 0.214}, {"formula": "(NH4)2S5", "space_group": "P2_1/c", "share_of_atoms": 0.047, "formation_energy_eV_per_atom": -0.3, "structure_is_from": "the Materials Project"}, {"formula": "ZnS", "space_group": "F-43m", "share_of_atoms": 0.038, "formation_energy_eV_per_atom": -0.973, "structure_is_from": "the Materials Project"}, {"formula": "(NH4)2S", "space_group": "Fm-3m", "share_of_atoms": 0.035, "formation_energy_eV_per_atom": -0.377, "structure_is_from": "OQMD"}], "energy_above_that_mixture_meV_per_atom": 201}, "measured": ["Measured at 173 K: a = 6.661 Å, b = 9.251 Å, c = 10.328 Å, α = 65.77°, β = 82.44° and γ = 74.64° (Acta Crystallographica E, 2007; COD 2216013). The relaxed volume is 5.5% smaller. In the measured cell, the relaxed fractional coordinates put every atom but H within 0.12 Å of its measured place, and every H within 0.30 Å. A measured place of H is often rough, above all where it was found with X-rays, which hardly see H and put it too near the atom that it is bonded to."], "notes_on_the_results": {"notes": ["DFT reaches this structure both by itself and after a learned potential has taken the relaxation's first steps. No distortion of lower symmetry was looked for, except any that an order of spins or orbitals brings, so the crystal may be unstable against one.", "Its volume ends 5% smaller than in the measured structure from which it began. The calculation leaves out thermal and zero-point expansion.", "The strongest bonds, judged by their lengths, form separate ZnC₁₆O₄N₁₀H₂₀S₂ groups, and the shortest contact between those is O–H at 1.75 Å. Between atoms other than H it is O–O at 2.69 Å.", "No moments survive from a start with parallel spins.", "The band gap is direct, at the zone-boundary point k = (0, 0, 0.5). Here k is in the reciprocal axes of the conventional cell."]}, "run_times": {"relaxation_and_ground_state": ["The learned potential PET-MAD, first guess at the structure, which DFT may not use (53 atoms): 44 s on 4 vCPUs (AMD EPYC).", "r²SCAN+rVV10 single point, 2 runs (53 atoms, 24 k-points, spin-polarised): 17 to 20 s each on 16 vCPUs (AMD EPYC).", "r²SCAN+rVV10 relaxation, 5 runs (53 atoms): from 13 s (24 k-points, 2 steps) to 58 s (24 k-points, 17 steps) on 16 vCPUs (AMD EPYC), summing to 2.3 min.", "r²SCAN+rVV10 single point with band energies, 2 runs (53 atoms, 24 k-points): 9 s (bands at 7 k-points) and 22 s (bands at 91 k-points) on 16 vCPUs (AMD EPYC).", "Together these used 58 vCPU-minutes."]}}